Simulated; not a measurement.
{"formula": "Hg3RuF6", "space_group": "P-31m", "property": "magnetic ground state among collinear orders", "method": {"name": "r²SCAN", "program": "dft", "known_error": "On oxides and halides that come out as metals without a U in our tests, it told rightly whether a magnet has a net moment or is an antiferromagnet in 25 of 44, and gave moments to 32 of 38 that have no magnetic order. Its competing phases and elements may have used any of our builds. Put on one zero, their energies agreed within 0.13 meV per atom in nine of ten, but about one magnetic run in fifty ended in another state."}, "notes": ["The moments are spins alone, and a site's is that within a sphere whose radius is about 0.4 of its atom's shortest bond. That holds only a third to three quarters of a 4d or 5d ion's spin.", "The values with spin–orbit coupling rest on a further run, with no atom moved and the spins started along c. All the others leave it out.", "Without a U, r²SCAN can turn an insulating oxide or halide with moments into a metal.", "The magnetic orders were compared without spin–orbit coupling, which is strong on Ru, and can change which is lowest.", "r²SCAN can give a metal moments that are too large, or that the real one lacks, and can choose the wrong order."], "caution": "Some of these results are doubtful; see the notes after them.", "structure": {"cell": {"a": 5.101, "c": 7.287}, "sites": [["Hg", "1a", 0, 0, 0], ["Hg", "2c", "1/3", "2/3", 0], ["Ru", "1b", 0, 0, 0.5], ["F", "6k", 0.2954, 0, 0.3463]], "relaxed_in": "r²SCAN", "starting_structure": "a calculated one from the Alexandria database"}, "values": {"magnetic_order": "antiferromagnetic", "kind_of_order_is_decided_in_this_method": false, "net_moment_μB_per_formula_unit": 0.0, "site_moments_μB": {"Ru": [1.57, -1.57], "F": [0.11, -0.11]}, "with_spin_orbit": {"sizes_of_spin_moments_μB": {"Ru": 1.55}}, "without_it_on_the_same_k_points": {"sizes_of_spin_moments_μB": {"Ru": 1.55}}, "list_of_orders": [{"order": "the ground state's order (spins opposed in none of the Ru–Ru pairs at 5.10 Å and all at 7.29 Å)", "energy_meV_per_magnetic_atom": -0.5}, {"order": "parallel spins", "energy_meV_per_magnetic_atom": 0}, {"order": "spins opposed in 2/3 of the Ru–Ru pairs at 5.10 Å and all at 7.29 Å", "energy_meV_per_magnetic_atom": 2.3}, {"order": "spins opposed in 2/3 of the Ru–Ru pairs at 5.10 Å and none at 7.29 Å", "energy_meV_per_magnetic_atom": 3.9}]}, "ground_state": {"method": "r²SCAN", "program": "dft", "energy_above_hull_meV_per_atom": 39}, "notes_on_the_results": {"notes": ["By their coarse meshes of k-points, the list's energies can be several meV off.", "The magnetic order is undecided, since the lowest states are too close to rank with confidence. One of them has a net moment of 2.9 μB per formula unit, and the values are for another. Spins are parallel out to 5.10 Å, and opposed in all of the Ru–Ru pairs at 7.29 Å and in none at 8.84 Å. The spins form alternating (001) layers, 7.3 Å apart.", "This is the lowest state found from 12 collinear starts. The list's distances and energies, per Ru, are from rougher runs with fewer k-points, on one structure close to the final one. With the two compared states relaxed and with the full k-points, this state lies 1.8 meV per Ru below parallel spins.", "The starting structure's symmetry leaves electrons in a partly filled degenerate level, so strains that split it were tried too, and led to this state. Parallel spins weren't found with the same distortion, so the small difference between the two may hold more than a coupling of the spins."]}}